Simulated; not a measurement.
{"formula": "Cu3ScSe3", "space_group": "R-3", "property": "band gap", "method": {"name": "HSE06, without phonons or spin–orbit coupling, but for the values that name the coupling", "program": "dft", "known_error": "In our tests on 80 compounds of Cu or Ag, HSE06 missed the measured gap by 0.35 eV on average, and was usually too narrow."}, "notes": ["Coordinates of k are in the reciprocal axes of the conventional cell."], "structure": {"cell": {"a": 6.813, "c": 19.297}, "sites": [["Cu", "18f", -0.0006, 0.3474, 0.1278], ["Sc", "6c", 0, 0, 0.3333], ["Se", "18f", 0.0011, 0.3297, 0.9221]], "relaxed_in": "r²SCAN", "starting_structure": "a calculated one from the Materials Project"}, "values": {"band_gap_eV": 1.68, "gap_type": "indirect", "valence_top_at": "Γ", "conduction_bottom_at": "zone-boundary point k = (0.5, 0, 0.5)", "least_direct_gap_eV": 1.83, "least_direct_gap_at": "Γ", "band_gap_with_spin_orbit_eV": 1.6}, "ground_state": {"method": "r²SCAN", "program": "dft", "energy_above_hull_meV_per_atom": 24, "band_gap_eV": 1.02, "magnetic_order": "none"}, "notes_on_the_results": {"notes": ["The gap with spin–orbit coupling is HSE06's, less the 0.08 eV that the coupling takes from the gap in r²SCAN on this structure."]}, "run_times": {"this_property": ["HSE06 single point (14 atoms, 4×4×4 k-mesh): 44 s on 16 vCPUs (Intel Xeon).", "r²SCAN+SOC single point with band energies (14 atoms, 50 k-points, with a search for the band edges over many further k-points): 15 s on 16 vCPUs (AMD EPYC).", "Together these used 16 vCPU-minutes.", "Of these, the runs added for a study of the band edges with spin–orbit coupling (methods run: r²SCAN+SOC) used 4.0 vCPU-minutes.", "A calculation may also rest on runs that weren't added for it."]}}